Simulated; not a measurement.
{"formula": "ZrNi4Au", "space_group": "F-43m", "property": "Bader charges", "method": {"name": "r²SCAN, with Bader's analysis of the density", "program": "our DFT code", "known_error": "In our tests on over 100 crystals, our DFT code's and VASP's mean charges of an element differed by 0.01 e in the median, and by about 0.3 e at most, in perchlorates, where our DFT code's match a calculation with all the electrons."}, "notes": ["A Bader charge is not an oxidation state: in a salt it's usually smaller, and in an alloy it also counts how the atoms share the space.", "Our own script averages the atoms' charges, and gives any maximum of the density on a bond between two like atoms of a non-metal or metalloid to those atoms.", "Electrons between the atoms, as in an electride, count as an atom's unless the density has a maximum there.", "The values leave out spin–orbit coupling."], "caution": "The crystal's structure or ground state is in some doubt; see the notes after the results.", "values": {"mean_charges_e": {"Zr": 1.77, "Ni": -0.26, "Au": -0.73}, "mean_basin_volumes_Å3": {"Zr": 12.4, "Ni": 11.7, "Au": 18.8}}, "structure": {"cell": {"a": 6.779}, "sites": [["Zr", "4a", 0, 0, 0], ["Ni", "16e", 0.6244, 0.6244, 0.6244], ["Au", "4c", 0.25, 0.25, 0.25]], "relaxed_in": "r²SCAN", "starting_structure": "a calculated one, made by putting other elements into a structure from the Materials Project or the Crystallography Open Database and relaxing it with the learned potential PET-OMat"}, "ground_state": {"method": "r²SCAN", "program": "our DFT code", "energy_above_hull_meV_per_atom": 0, "magnetic_order": "ferromagnetic", "kind_of_order_is_decided_in_this_method": false}, "notes_on_the_results": {"notes": ["The remaining notes are on the crystal's structure and ground state.", "The magnetic order is undecided, since the lowest states are too close to rank with confidence. DFT often gives a metal weak moments that the real one lacks, so this one's may not be real."]}, "run_times": {"this_property": ["Our DFT code, r²SCAN single point with Bader charges (6 atoms, 11×11×11 k-mesh, spin-polarised): 72 s on 4 vCPUs (AMD EPYC)."]}}